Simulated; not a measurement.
{"formula": "La8As3PSe4", "space_group": "R-3m", "property": "plasma frequency and Fermi velocity", "method": {"name": "r²SCAN+rVV10", "program": "The DFT code and BoltzTraP2 26.3.1", "known_error": "In our tests on 28 metals, its plasma frequencies missed the measured ones by 13% in the median and were mostly too high, most of all in the magnets Fe and FeSn, at 1.7 and 2.6 times the measured."}, "notes": ["BoltzTraP2 interpolated the bands from 2496 irreducible k-points. The sums over the Fermi surface are at 300 K, without spin–orbit coupling. The plasma frequency is Drude's, unscreened. All electrons are taken to have one mean free path λ, which isn't calculated. Correlations that make electrons heavier are left out."], "values": {"plasma_frequency_eV": 3.89, "rms_fermi_velocity_1e5_m_per_s": 6.48, "resistivity_times_mean_free_path_1e-16_ohm_m2": 22.2, "lowest_plasma_frequency_eV": 3.77, "highest_plasma_frequency_eV": 3.94, "resistivity_times_mean_free_path_along_best_axis_1e-16_ohm_m2": 21.8, "resistivity_times_mean_free_path_along_worst_axis_1e-16_ohm_m2": 23.0}, "structure": {"cell": {"a": 8.638, "c": 21.212}, "sites": [["La", "6c", 0, 0, 0.2473], ["La", "18h", 0.1648, 0.8352, 0.5797], ["As", "9d", 0.5, 0, 0.5], ["P", "3b", 0, 0, 0.5], ["Se", "3a", 0, 0, 0], ["Se", "9e", 0.5, 0, 0]], "relaxed_in": "r²SCAN+rVV10", "starting_structure": "a calculated one from the Alexandria database"}, "ground_state": {"method": "r²SCAN+rVV10", "program": "dft", "energy_above_hull_meV_per_atom": 1, "magnetic_order": "none"}, "notes_on_the_results": {"notes": ["The plasma frequency is 3.94 eV in the ab plane and 3.77 along c, with a root mean square of 3.89. On their own k-mesh, these sums have 0.39 states per eV and atom at the Fermi level.", "The resistivity times λ is 21.8 × 10⁻¹⁶ Ω m² in the ab plane and 23.0 along c, with a harmonic mean of 22.2."]}, "run_times": {"this_property": ["r²SCAN+rVV10 single point with band energies, 12 runs (16 atoms, 5×5×5 k-mesh): from 17 s (bands at 32 k-points) to 2.6 min (bands at 1,248 k-points) on 16 vCPUs (AMD EPYC), summing to 14 min.", "BoltzTraP2, band interpolation and Boltzmann transport, 6 runs (16 atoms, 6 bands): from 4 s (32 irreducible k-points) to 54 s (2,496 irreducible k-points) on 4 vCPUs (AMD EPYC), summing to 80 s.", "Together these used 3.8 vCPU-hours."]}}